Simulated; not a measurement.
{"film": "amorphous In–Ga oxide (In:Ga = 1:2)", "defect": "an oxygen vacancy", "method": "Plane-wave PAW DFT in VASP 6.6.1, with the potentials In_d, Ga_d_GW, Zn, O and H, at 450 eV, in a periodic amorphous cell of about 72 metal atoms, made self-consistent at the one k-point (¼, ¼, ¼). Each run begins with a rough one in PBEsol, which in a charged cell gives a BRMIX warning, as it starts from neutral atoms. Every run is a single point at a structure that r²SCAN relaxed in our DFT code, in a cell that a learned potential had quenched. A defect's structure is a minimum from a search about one site. It needn't be the lowest there, nor its charge the stable one. The cell has one defect for about 100 O, and a uniform background cancels any charge. Its O are matched to the perfect film's by the least movement, which also names any vacant site, and a distance from the defect is from the nearest of that site and its H. The O K edge is the absorption of X-rays by one O's 1s electron, in the dipole approximation, as the mean of three polarisations. The cell is made self-consistent, without spin, with a whole 1s electron or half of one taken from that O and from the cell, in the meta-GGA r²SCAN or LAK. With that density held, the empty levels are found at four special k-points. A line's energy is its level, plus the cost in total energy of the whole hole in the same functional, plus one constant for each method, which puts crystalline ZnO's highest peak at 537.6 eV, the median of seven published spectra, which span 1.1 eV. Lines are Gaussians, 1 eV wide at half height, and there are no vibrations or excitations of a second electron. Everything is for 528 to 548 eV. The edge is where the cross-section first reaches 0.25 Mb, the mean energy is weighted by it, and a peak is a maximum that stands out by 3% of the highest. An initial-state shift is the depth of r²SCAN's 1s level with no hole, less the mean in the perfect cell. For that, the levels of the half of the atoms that lie furthest from the defect are aligned with the perfect cell's. The O is the hydroxyl's, or at a vacancy the one within 4 Å whose level the vacancy changes most, up or down. It's compared with the O at the same site of the perfect film. A film's spectrum would be the mean over all its O. The initial-state shifts aren't corrected for the charged defect's periodic images or background. In, Ga and Zn count as bonded to O within 2.65, 2.35 and 2.5 Å, and to H within 2.45, 2.2 and 2.25, and H to O within 1.3.", "film's_making": "The film is modelled by 8 cubic, periodic and stoichiometric cells of 180 atoms, with no surface and no hydrogen of their own. A learned potential cooled each from a melt, at 10 K/ps from 1,900 to 700 K, at no pressure. r²SCAN relaxed the cells to zero pressure, though a cube keeps a shear stress of about 1 GPa, and aged them: it put a vacancy (neutral, and +2) or a proton at each O, or a hydride beside each metal atom, relaxed, undid that and relaxed again, and kept any form that was over 0.04 eV lower with no O–O or metal–metal bond. A wider search can still find lower ones. A sputtered or ALD film isn't made so, and its structure may differ.", "known_errors": "At three sites in r²SCAN with a whole hole, a 3×3×3 mesh in place of the four k-points changed the cross-section by 1% on average, and moved the edge and peaks by at most 0.1 eV, though a faint peak can come or go. No larger cell was tried, and no second code has repeated a spectrum.", "lab_check": "Six measured peaks of crystalline β-Ga₂O₃, In₂O₃ and Mg(OH)₂ were compared with our nearest ones. On the scale that we had fixed beforehand, from the highest peaks of ZnO and MgO, r²SCAN's with a whole hole were 1.0 eV off on average, or 30% of the peaks' spacing, which misses our bar of 15%. That matched different peaks of MgO, so after seeing the spectra we set the scale here on ZnO alone. On it the miss is 0.5 eV (15%) with a whole hole in either functional, which is no fresh test. Half a hole does as well on the oxides, but gives no separate first peak in the hydroxide. The heights weren't checked, and we found no measured spectrum of a film like these or of a defect.", "series": "O K edges: oxygen vacancies in amorphous In–Ga oxide (In:Ga = 1:2)", "cell": {"name": "cell 4, site 116", "atoms_with_no_defect": "In24 Ga48 O108", "side_Å": 13.1, "film's_density_g/cm³": 5.82}, "charge": "+2", "metals_about_the_vacant_site_in_the_perfect_film": "InGa2", "atoms_within_4_Å_of_the_defect_or_described_below,_by_their_numbers_in_this_cell,_xyz_in_Å": "the vacant site: 0.00 0.00 0.00; O 79: -0.37 -1.97 0.90; Ga 69: 1.67 1.60 0.68; In 22: -0.95 -0.21 -2.31; O 136: 1.65 0.22 1.88; Ga 24: 0.40 -1.06 2.25; O 157: 0.18 -1.84 -2.17; O 127: 2.53 1.16 -0.88; In 18: 0.94 -2.86 -0.60; O 109: 0.39 1.43 -2.79; O 175: 0.63 3.05 0.81; O 102: -2.63 -1.81 -0.49; O 95: 2.76 -1.92 0.11; O 91: -2.79 0.59 -2.08; Ga 31: 3.41 -0.56 -1.14; O 167: -0.67 -0.60 3.65; O 170: 2.45 -0.58 -2.81; In 3: -2.28 -2.65 1.49; O 151: -1.35 3.33 -1.40", "about_this_form": ["The film doesn't go back once this defect is undone, so its changes include a lasting rearrangement."], "O": "atom 157", "is": "the most changed O within 4 Å", "neighbours_(and_how_many_O_each_metal_has)": "In at 1.99 Å (4 O), In at 2.02 Å (5 O), Ga at 2.05 Å (5 O)", "from_the_defect_Å": 2.85, "in_the_perfect_film": "Ga at 1.93 Å (4 O), In at 2.17 Å (5 O), In at 2.25 Å (5 O), In at 2.37 Å (6 O)", "moved_from_there_Å": 1.2, "initial-state_shift_in_r²SCAN_eV": -0.15, "of_which_the_change_from_the_perfect_film_eV": -0.89, "absorption_in_the_perfect_film": {"cross-section_in_Mb_at_every_0.5_eV_from_528_eV": {"r²SCAN, whole hole": "0.00 0.00 0.00 0.00 0.00 0.00 0.02 0.06 0.15 0.46 1.06 1.41 1.23 0.81 0.56 0.61 0.79 0.90 0.90 0.79 0.82 0.85 0.71 0.55 0.46 0.40 0.34 0.30 0.29 0.29 0.29 0.29 0.28 0.26 0.27 0.29 0.31 0.33 0.34 0.36 0.38", "r²SCAN, half a hole": "0.00 0.00 0.00 0.00 0.00 0.01 0.03 0.09 0.21 0.50 0.92 1.35 1.33 0.88 0.67 0.74 0.82 0.94 1.01 1.00 1.12 1.16 0.99 0.78 0.65 0.53 0.44 0.40 0.40 0.38 0.38 0.35 0.30 0.31 0.32 0.33 0.35 0.36 0.37 0.38 0.41", "LAK, whole hole": "0.00 0.00 0.00 0.00 0.00 0.00 0.02 0.06 0.15 0.51 1.10 1.38 1.17 0.76 0.54 0.61 0.82 0.92 0.85 0.71 0.74 0.80 0.67 0.52 0.44 0.39 0.34 0.30 0.29 0.29 0.28 0.29 0.28 0.26 0.27 0.29 0.31 0.33 0.34 0.36 0.39"}, "peaks_in_eV_(and_Mb)": {"r²SCAN, whole hole": "533.5 (1.41), 536.7 (0.92), 538.3 (0.86)", "r²SCAN, half a hole": "533.7 (1.42), 538.3 (1.17)", "LAK, whole hole": "533.5 (1.38), 536.5 (0.92), 538.4 (0.80)"}, "edge_eV": {"r²SCAN, whole hole": 532.23, "r²SCAN, half a hole": 532.08, "LAK, whole hole": 532.2}, "mean_energy_eV": {"r²SCAN, whole hole": 538.1, "r²SCAN, half a hole": 538.31, "LAK, whole hole": 538.1}}, "absorption_with_the_defect": {"cross-section_in_Mb_at_every_0.5_eV_from_528_eV": {"r²SCAN, whole hole": "0.00 0.00 0.00 0.00 0.05 0.21 0.36 0.51 0.60 0.60 0.65 0.69 0.64 0.58 0.55 0.55 0.58 0.59 0.57 0.57 0.58 0.59 0.56 0.56 0.61 0.62 0.55 0.49 0.49 0.52 0.62 0.63 0.54 0.50 0.50 0.46 0.39 0.36 0.36 0.32 0.28", "r²SCAN, half a hole": "0.00 0.00 0.00 0.01 0.07 0.21 0.41 0.60 0.65 0.65 0.72 0.72 0.68 0.70 0.67 0.66 0.66 0.65 0.65 0.63 0.66 0.66 0.62 0.64 0.69 0.70 0.67 0.62 0.60 0.68 0.77 0.71 0.64 0.62 0.59 0.50 0.44 0.45 0.43 0.38 0.33", "LAK, whole hole": "0.00 0.00 0.00 0.02 0.12 0.29 0.36 0.48 0.54 0.56 0.64 0.70 0.63 0.56 0.54 0.53 0.55 0.56 0.54 0.55 0.56 0.57 0.54 0.53 0.58 0.58 0.53 0.48 0.47 0.51 0.61 0.62 0.54 0.51 0.50 0.44 0.37 0.35 0.34 0.30 0.27"}, "peaks_in_eV_(and_Mb)": {"r²SCAN, whole hole": "533.4 (0.69), 536.3 (0.59), 538.4 (0.59), 540.3 (0.63), 543.3 (0.64)", "r²SCAN, half a hole": "533.2 (0.73), 538.2 (0.67), 540.3 (0.70), 543.0 (0.77)", "LAK, whole hole": "533.4 (0.70), 538.3 (0.57), 540.2 (0.59), 543.3 (0.63)"}, "edge_eV": {"r²SCAN, whole hole": 530.62, "r²SCAN, half a hole": 530.62, "LAK, whole hole": 530.35}, "mean_energy_eV": {"r²SCAN, whole hole": 538.77, "r²SCAN, half a hole": 538.9, "LAK, whole hole": 538.71}}, "change_from_the_perfect_film_eV": {"edge": {"r²SCAN, whole hole": -1.62, "r²SCAN, half a hole": -1.46, "LAK, whole hole": -1.85}, "mean energy": {"r²SCAN, whole hole": 0.67, "r²SCAN, half a hole": 0.6, "LAK, whole hole": 0.61}}, "run_times": ["r²SCAN ground state, with core levels and field gradients, in VASP, 2 runs (179 to 180 atoms): 727 to 738 s each on 16 vCPUs (AMD EPYC, Intel Xeon).", "r²SCAN single point with a core hole, and its absorption at that density, in VASP, 2 runs (179 to 180 atoms): 1,838 to 2,468 s each on 16 vCPUs (AMD EPYC).", "r²SCAN single point with half a core hole, and its absorption at that density, in VASP, 2 runs (179 to 180 atoms): 1,686 to 1,736 s each on 16 vCPUs (Intel Xeon).", "LAK single point with a core hole, and its absorption at that density, in VASP, 2 runs (179 to 180 atoms): 1,863 to 1,945 s each on 16 vCPUs (Intel Xeon).", "LAK ground state, with core levels and field gradients, in VASP, 2 runs (179 to 180 atoms): 647 to 792 s each on 16 vCPUs (Intel Xeon)."]}